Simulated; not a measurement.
{"formula": "Co", "space_group": "Fm-3m", "property": "relaxed structure and formation energy", "method": {"name": "r²SCAN", "program": "dft", "known_error": "On elements in our tests, it missed measured volumes by 1.5% on average."}, "notes": ["A learned potential took the relaxation's first steps, and DFT finished it. No distortion of lower symmetry was looked for, except any that an order of spins or orbitals brings, so the crystal may be unstable against one.", "The hull is built from a list of measured and predicted phases of these elements, in the same method. Most of those were relaxed by a learned potential and then loosely by DFT, which in a few left the potential's cell as it was.", "In our tests the cohesive energies of 22 transition metals missed by 0.4 eV per atom on average, and a compound carries its elements' errors in proportion.", "The states at the Fermi level are averaged over about 0.1 eV.", "A real form can lie above another if it is made at high pressure or temperature. DFT can also misrank two forms, as r²SCAN puts rutile above anatase, and hcp Co above bcc.", "r²SCAN can give a metal moments that are too large, or that the real one lacks, and can choose the wrong order."], "values": {"formation_energy_eV_per_atom": 0.0, "energy_above_hull_meV_per_atom": 6, "cohesive_energy_eV_per_atom": 4.73, "band_gap_eV": 0.0, "states_at_fermi_level_per_eV_per_atom": 0.62, "unenhanced_sommerfeld_coefficient_mJ_per_K2_per_mol_of_atoms": 1.46, "density_g_per_cm3": 9.03, "volume_Å3_per_atom": 10.84, "magnetic_order": "ferromagnetic", "kind_of_order_is_decided_in_this_method": true, "net_moment_μB_per_formula_unit": 1.84, "dimensions_of_bonding": 3, "is_polar": false, "nearest_neighbours_Å": {"Co–Co": 2.48}, "neighbours": {"Co": "12 Co at 2.48 Å [cuboctahedron]"}}, "measured": ["Measured at an unlisted temperature: a = 3.544 Å (Taylor and Floyd, Acta Crystallographica, 1950; COD 9010968). The relaxed volume is 2.6% smaller.", "The measured magnetic order is ferromagnetic, at 667 K and above, from the spontaneous magnetisation, on a polycrystal (Myers and Sucksmith, 1951).", "The measured net moment is 1.75 μB per formula unit, extrapolated to 0 K, by extrapolation from cubic alloys (Meyer and Taglang, Comptes Rendus Hebdomadaires des Séances de l'Académie des Sciences, 1950).", "The measured Curie temperature is 1394 K, from the spontaneous magnetisation, on a polycrystal (Myers and Sucksmith, 1951).", "The measured melting point is 1768 K (quoted by Khusnutdinoff et al., arXiv:1806.02072, 2018).", "The measured heat of fusion is 16.06 kJ per mole of atoms (quoted by Wikipedia).", "A real order can be non-collinear, or repeat over a longer distance than any of the few arrangements that are calculated.", "A measured moment includes the orbital part, which a calculation without spin–orbit coupling leaves out.", "Measured on Co (P63/mmc): Sommerfeld coefficient 4.75 mJ/(K²·mol of atoms) (low-temperature specific heat).", "Measured on Co (P63/mmc): Sommerfeld coefficient 4.5 mJ/(K²·mol of atoms).", "Measured on Co (hex, P63/mmc): Sommerfeld coefficient 4.7 mJ/(K²·mol of atoms).", "Measured: band gap 0 eV (A1, metallic, no gap).", "Measured: cohesive energy 440 kJ/mol (fcc, heat of atomization at 298 K).", "Measured: cohesive energy 440 kJ/mol, or 4.56 eV per atom (fcc, heat of atomization at 298 K).", "Measured: density 8.8 g/cm³ (fcc, 298 K).", "Measured: formation enthalpy 0.11 kcal/mol (β, fcc, 298 K, relative to α hexagonal Co).", "Measured: formation enthalpy 0.11 kcal/mol, or 0.00477 eV/atom (face-centered cubic, 298 K, relative to hexagonal Co).", "Measured: saturation moment per atom 1.7 μB (close-packed cubic).", "Measured: saturation moment per atom 1.74 μB (fcc, saturation magnetization).", "Measured: saturation moment per atom 1.7 μB (fcc, bulk phase value).", "Measured: volume 11.17 Å³/atom (diffraction).", "Measured: volume 11.13 Å³/atom (diffraction).", "Measured: volume 11.13 Å³/atom (291 K, diffraction)."], "structure": {"cell": {"a": 3.513}, "sites": [["Co", "4a", 0, 0, 0]], "relaxed_in": "r²SCAN", "before_relaxation": {"source": "a measured one from the Crystallography Open Database", "space_group": "Fm-3m", "cell": {"a": 3.544}, "sites": [["Co", "4a", 0, 0, 0]]}}, "notes_on_the_results": {"notes": ["The formation energy is relative to ferromagnetic fcc Co (lower in r²SCAN than its usual form).", "The crystal lies 6 meV per atom above another structure of this formula, one from the Materials Project in space group Im-3m. That structure has a formation energy of −0.006 eV per atom and 11.0 Å³ per atom, and is listed with 1 atom in its primitive cell. On its own mesh of k-points, that structure's gap is zero in r²SCAN (a full calculation may find another magnetic order).", "The relaxed crystal is itself among the listed phases, one from the Materials Project, and the Materials Project or the COD lists a sample in its space group."]}, "run_times": {"relaxation_and_ground_state": ["r²SCAN single point, 11 runs: from 2 s (1 atom, 9×9×9 k-mesh, spin-polarised) to 18 s (4 atoms, 1,728 k-points, spin-polarised, light settings) on 4 vCPUs (AMD EPYC), summing to 66 s.", "r²SCAN relaxation, 5 runs (spin-polarised): from 21 s (1 atom, 20×20×20 k-mesh, 6 steps) to 49 s (2 atoms, 4,000 k-points, 8 steps) on 4 vCPUs (AMD EPYC), summing to 2.5 min.", "r²SCAN relaxation, 2 runs (spin-polarised, 5 steps): 19 s (2 atoms, 10,976 k-points) and 44 s (4 atoms, 5,400 k-points) on 16 vCPUs (AMD EPYC).", "r²SCAN single point with band energies (1 atom, 27×27×27 k-mesh, bands at 515 k-points, spin-polarised): 11 s on 4 vCPUs (AMD EPYC).", "Together these used 32 vCPU-minutes."]}}